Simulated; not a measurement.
{"formula": "Mg5ScS6", "space_group": "C2/m", "property": "band gap", "method": {"name": "HSE06, without phonons or spin–orbit coupling", "program": "dft", "known_error": "We have no test on such magnets, and in our tests on 44 magnetic insulators of 3d metals HSE06 missed the measured gap by 0.7 eV on average."}, "notes": ["Whether the gap is direct is judged in the zone of the magnetic cell, which is twice as large as the crystal's primitive cell and folds its bands.", "The remaining notes are on the crystal's structure and ground state.", "r²SCAN can give a metal moments that are too large, or that the real one lacks, and can choose the wrong order."], "caution": "The crystal's structure or ground state is in some doubt; see the notes after the results.", "values": {"band_gap_eV": 0.74, "gap_type": "indirect", "least_direct_gap_eV": 0.95, "sizes_of_the_largest_moments_within_atomic_spheres_μB": {"Sc": 0.6}}, "structure": {"cell": {"a": 6.397, "b": 11.095, "c": 6.407, "beta": 109.42}, "sites": [["Mg", "2a", 0, 0, 0], ["Mg", "4g", 0, 0.3328, 0], ["Mg", "4h", 0, 0.1669, 0.5], ["Sc", "2d", 0, 0.5, 0.5], ["S", "4i", 0.2473, 0, 0.754], ["S", "8j", 0.2468, 0.1689, 0.2478]], "relaxed_in": "r²SCAN", "starting_structure": "a calculated one from the Alexandria database"}, "ground_state": {"method": "r²SCAN", "program": "dft", "energy_above_hull_meV_per_atom": 78, "band_gap_eV": 0.0, "magnetic_order": "antiferromagnetic"}, "notes_on_the_results": {"notes": ["The structure was relaxed as a metal's, since r²SCAN leaves it no gap.", "The remaining notes are on the crystal's structure and ground state.", "In its magnetic order, a distortion strains the crystal by up to 0.2% and shifts atoms by up to 0.02 Å, which is averaged out in the structure that is given.", "The ground state's Fermi level lies about 0.4 eV above a gap of about 3.2 eV, with 2 electrons between them for every 24 atoms."]}, "run_times": {"this_property": ["HSE06 single point with band energies, 2 runs (24 atoms, 50 k-points, spin-polarised): 2.2 min (bands at 7 k-points) and 2.2 min (bands at 8 k-points) on 32 vCPUs (AMD EPYC)."]}}